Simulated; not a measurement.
{"series": "A free film of monoclinic (P2₁/c) Hf0.5Zr0.5O2 with (-111) faces, 5 layers of cations thick, at its crystal's own lattice, with n × (HF taken up) on each face of the cell", "what_changes": "the number n", "about": "These values are gathered from the members' own records, and the series may have further members that aren't given here. A pair of members is compared in the methods that have both. The methods disagree on it if two put it in opposite orders, each by more than any stated margin, and it's otherwise too close to tell if one is within that margin. Signs are counted likewise. A percentage is null where the mean size is within the margin. Agreement between methods doesn't show that they're right.", "quantities": [{"quantity": "the mean surface energy of its two faces, against free HF at 0 K, in J/m²", "methods_and_checks": ["Single points, in VASP unless another code is named, on r²SCAN+rVV10 structures that the learned potential PET-MAD searched, at 0 K with static nuclei. One-shot HSE06 is HSE06's energy and levels on r²SCAN+rVV10's orbitals, without self-consistency. It hasn't been checked against measurements. A search with twice the effort, from another seed, found a lower form, by over 0.02 J/m², in 3 of 34 films with an ending or moved ions that keep their phase. The largest gain was 0.09 J/m², or 8% of their mean surface energy. The records give the forms so found, but a film with no such start may have missed as much."], "members": [{"member": "n = 1", "r²SCAN+rVV10": 0.637, "r²SCAN": 0.461, "PBEsol": 0.454, "LDA": 0.542, "one-shot HSE06": 0.437}, {"member": "n = 4", "r²SCAN+rVV10": -1.076, "r²SCAN": -1.134, "PBEsol": -1.019, "LDA": -1.333, "one-shot HSE06": -0.944}], "agreement": {"margin": 0.02, "all methods": {"on_each_member's_sign": {"agree": 2, "disagree": 0}, "on_each_pair's_order": {"agree": 1, "disagree": 0}}, "r²SCAN against r²SCAN+rVV10": {"on_each_member's_sign": {"agree": 2, "disagree": 0}, "on_each_pair's_order": {"agree": 1, "disagree": 0}, "mean_difference": -0.117, "mean_absolute_difference_as_percent_of_the_mean_size": 13.7, "mean_absolute_difference_in_changes_between_members_as_percent_of_their_mean_size": 6.9}, "PBEsol against r²SCAN+rVV10": {"on_each_member's_sign": {"agree": 2, "disagree": 0}, "on_each_pair's_order": {"agree": 1, "disagree": 0}, "mean_difference": -0.063, "mean_absolute_difference_as_percent_of_the_mean_size": 14.0, "mean_absolute_difference_in_changes_between_members_as_percent_of_their_mean_size": 14.0}, "LDA against r²SCAN+rVV10": {"on_each_member's_sign": {"agree": 2, "disagree": 0}, "on_each_pair's_order": {"agree": 1, "disagree": 0}, "mean_difference": -0.176, "mean_absolute_difference_as_percent_of_the_mean_size": 20.5, "mean_absolute_difference_in_changes_between_members_as_percent_of_their_mean_size": 9.5}, "one-shot HSE06 against r²SCAN+rVV10": {"on_each_member's_sign": {"agree": 2, "disagree": 0}, "on_each_pair's_order": {"agree": 1, "disagree": 0}, "mean_difference": -0.034, "mean_absolute_difference_as_percent_of_the_mean_size": 19.4, "mean_absolute_difference_in_changes_between_members_as_percent_of_their_mean_size": 19.4}}}, {"quantity": "the film's energy over the compound's usual crystal, against free HF at 0 K, in meV per cation", "methods_and_checks": ["Single points, in VASP unless another code is named, on r²SCAN+rVV10 structures that the learned potential PET-MAD searched, at 0 K with static nuclei. One-shot HSE06 is HSE06's energy and levels on r²SCAN+rVV10's orbitals, without self-consistency. It hasn't been checked against measurements. A search with twice the effort, from another seed, found a lower form, by over 0.02 J/m², in 3 of 34 films with an ending or moved ions that keep their phase. The largest gain was 0.09 J/m², or 8% of their mean surface energy. The records give the forms so found, but a film with no such start may have missed as much."], "members": [{"member": "n = 1", "r²SCAN+rVV10": 174.8, "r²SCAN": 126.6, "PBEsol": 124.7, "LDA": 148.9, "one-shot HSE06": 119.8}, {"member": "n = 4", "r²SCAN+rVV10": -295.4, "r²SCAN": -311.3, "PBEsol": -279.7, "LDA": -365.7, "one-shot HSE06": -259.2}], "agreement": {"margin": 3.0, "all methods": {"on_each_member's_sign": {"agree": 2, "disagree": 0}, "on_each_pair's_order": {"agree": 1, "disagree": 0}}, "r²SCAN against r²SCAN+rVV10": {"on_each_member's_sign": {"agree": 2, "disagree": 0}, "on_each_pair's_order": {"agree": 1, "disagree": 0}, "mean_difference": -32.1, "mean_absolute_difference_as_percent_of_the_mean_size": 13.6, "mean_absolute_difference_in_changes_between_members_as_percent_of_their_mean_size": 6.9}, "PBEsol against r²SCAN+rVV10": {"on_each_member's_sign": {"agree": 2, "disagree": 0}, "on_each_pair's_order": {"agree": 1, "disagree": 0}, "mean_difference": -17.2, "mean_absolute_difference_as_percent_of_the_mean_size": 14.0, "mean_absolute_difference_in_changes_between_members_as_percent_of_their_mean_size": 14.0}, "LDA against r²SCAN+rVV10": {"on_each_member's_sign": {"agree": 2, "disagree": 0}, "on_each_pair's_order": {"agree": 1, "disagree": 0}, "mean_difference": -48.1, "mean_absolute_difference_as_percent_of_the_mean_size": 20.5, "mean_absolute_difference_in_changes_between_members_as_percent_of_their_mean_size": 9.4}, "one-shot HSE06 against r²SCAN+rVV10": {"on_each_member's_sign": {"agree": 2, "disagree": 0}, "on_each_pair's_order": {"agree": 1, "disagree": 0}, "mean_difference": -9.4, "mean_absolute_difference_as_percent_of_the_mean_size": 19.4, "mean_absolute_difference_in_changes_between_members_as_percent_of_their_mean_size": 19.4}}}, {"quantity": "the film's gap, in eV", "methods_and_checks": ["Single points, in VASP unless another code is named, on r²SCAN+rVV10 structures that the learned potential PET-MAD searched, at 0 K with static nuclei. One-shot HSE06 is HSE06's energy and levels on r²SCAN+rVV10's orbitals, without self-consistency. The crystals' ionisation energies in HSE06, one-shot or self-consistent, against 9 from photoemission on oxides and GaN: 7% off on average (our mark is 10%), and 3 are too large in size; the changes between them are 71% off (mark 50%), and 24 of 27 go the right way. This missed our marks. A search with twice the effort, from another seed, found a lower form, by over 0.02 J/m², in 3 of 34 films with an ending or moved ions that keep their phase. The largest gain was 0.09 J/m², or 8% of their mean surface energy. The records give the forms so found, but a film with no such start may have missed as much. With hydrogen on the faces, the levels depend on which of several nearly tied arrangements is lowest. In 33 of our first 94 watered films with several forms, those within 0.1 eV of each other differed by over 0.5 eV in the vacuum's step, and by up to 1.9 eV, or 30% of an ionisation energy. One-shot gaps are wider than self-consistent ones by 10% in TiO2, 32% in CeO2, and within 5% of them in our other compounds that had both."], "members": [{"member": "n = 1", "r²SCAN+rVV10": 4.42, "one-shot HSE06": 5.61}, {"member": "n = 4", "r²SCAN+rVV10": 4.39, "one-shot HSE06": 5.58}], "agreement": {"margin": 0.05, "one-shot HSE06 against r²SCAN+rVV10": {"on_each_member's_sign": {"agree": 2, "disagree": 0}, "on_each_pair's_order": {"agree": 0, "disagree": 0, "too_close_to_tell": 1}, "mean_difference": 1.19, "mean_absolute_difference_as_percent_of_the_mean_size": 27.0, "mean_absolute_difference_in_changes_between_members_as_percent_of_their_mean_size": null}}}, {"quantity": "the crystal's ionisation energy through the film's faces, as their mean, in eV", "methods_and_checks": ["Single points, in VASP unless another code is named, on r²SCAN+rVV10 structures that the learned potential PET-MAD searched, at 0 K with static nuclei. One-shot HSE06 is HSE06's energy and levels on r²SCAN+rVV10's orbitals, without self-consistency. The crystals' ionisation energies in HSE06, one-shot or self-consistent, against 9 from photoemission on oxides and GaN: 7% off on average (our mark is 10%), and 3 are too large in size; the changes between them are 71% off (mark 50%), and 24 of 27 go the right way. This missed our marks. A search with twice the effort, from another seed, found a lower form, by over 0.02 J/m², in 3 of 34 films with an ending or moved ions that keep their phase. The largest gain was 0.09 J/m², or 8% of their mean surface energy. The records give the forms so found, but a film with no such start may have missed as much. With hydrogen on the faces, the levels depend on which of several nearly tied arrangements is lowest. In 33 of our first 94 watered films with several forms, those within 0.1 eV of each other differed by over 0.5 eV in the vacuum's step, and by up to 1.9 eV, or 30% of an ionisation energy. One-shot gaps are wider than self-consistent ones by 10% in TiO2, 32% in CeO2, and within 5% of them in our other compounds that had both."], "members": [{"member": "n = 1", "r²SCAN+rVV10": 6.79, "one-shot HSE06": 7.52}, {"member": "n = 4", "r²SCAN+rVV10": 6.71, "one-shot HSE06": 7.44}], "agreement": {"margin": 0.05, "one-shot HSE06 against r²SCAN+rVV10": {"on_each_member's_sign": {"agree": 2, "disagree": 0}, "on_each_pair's_order": {"agree": 1, "disagree": 0}, "mean_difference": 0.73, "mean_absolute_difference_as_percent_of_the_mean_size": 10.8, "mean_absolute_difference_in_changes_between_members_as_percent_of_their_mean_size": 0.0}}}, {"quantity": "the energy of the change from the bare film, against free HF at 0 K, in eV for each (HF taken up)", "methods_and_checks": ["Single points, in VASP unless another code is named, on r²SCAN+rVV10 structures that the learned potential PET-MAD searched, at 0 K with static nuclei. One-shot HSE06 is HSE06's energy and levels on r²SCAN+rVV10's orbitals, without self-consistency. It hasn't been checked against measurements. A search with twice the effort, from another seed, found a lower form, by over 0.02 J/m², in 3 of 34 films with an ending or moved ions that keep their phase. The largest gain was 0.09 J/m², or 8% of their mean surface energy. The records give the forms so found, but a film with no such start may have missed as much."], "members": [{"member": "n = 1", "r²SCAN+rVV10": -2.173, "r²SCAN": -2.017, "PBEsol": -1.845, "LDA": -2.193, "one-shot HSE06": -1.772}, {"member": "n = 4", "r²SCAN+rVV10": -1.719, "r²SCAN": -1.599, "PBEsol": -1.472, "LDA": -1.835, "one-shot HSE06": -1.39}], "agreement": {"margin": 0.03, "all methods": {"on_each_member's_sign": {"agree": 2, "disagree": 0}, "on_each_pair's_order": {"agree": 1, "disagree": 0}}, "r²SCAN against r²SCAN+rVV10": {"on_each_member's_sign": {"agree": 2, "disagree": 0}, "on_each_pair's_order": {"agree": 1, "disagree": 0}, "mean_difference": 0.138, "mean_absolute_difference_as_percent_of_the_mean_size": 7.1, "mean_absolute_difference_in_changes_between_members_as_percent_of_their_mean_size": 7.9}, "PBEsol against r²SCAN+rVV10": {"on_each_member's_sign": {"agree": 2, "disagree": 0}, "on_each_pair's_order": {"agree": 1, "disagree": 0}, "mean_difference": 0.288, "mean_absolute_difference_as_percent_of_the_mean_size": 14.8, "mean_absolute_difference_in_changes_between_members_as_percent_of_their_mean_size": 17.8}, "LDA against r²SCAN+rVV10": {"on_each_member's_sign": {"agree": 2, "disagree": 0}, "on_each_pair's_order": {"agree": 1, "disagree": 0}, "mean_difference": -0.068, "mean_absolute_difference_as_percent_of_the_mean_size": 3.5, "mean_absolute_difference_in_changes_between_members_as_percent_of_their_mean_size": 21.1}, "one-shot HSE06 against r²SCAN+rVV10": {"on_each_member's_sign": {"agree": 2, "disagree": 0}, "on_each_pair's_order": {"agree": 1, "disagree": 0}, "mean_difference": 0.365, "mean_absolute_difference_as_percent_of_the_mean_size": 18.8, "mean_absolute_difference_in_changes_between_members_as_percent_of_their_mean_size": 15.9}}}, {"quantity": "the mean surface stress, in N/m", "methods_and_checks": ["Single points, in VASP unless another code is named, on r²SCAN+rVV10 structures that the learned potential PET-MAD searched, at 0 K with static nuclei. One-shot HSE06 is HSE06's energy and levels on r²SCAN+rVV10's orbitals, without self-consistency. It hasn't been checked against measurements. A search with twice the effort, from another seed, found a lower form, by over 0.02 J/m², in 3 of 34 films with an ending or moved ions that keep their phase. The largest gain was 0.09 J/m², or 8% of their mean surface energy. The records give the forms so found, but a film with no such start may have missed as much."], "members": [{"member": "n = 1", "r²SCAN+rVV10": 3.09}, {"member": "n = 4", "r²SCAN+rVV10": -0.46}]}]}